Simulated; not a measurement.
{"formula": "Y2WO6", "space_group": "P2_12_12_1", "property": "point defect", "of": {"defect": "Mg on Y's site", "site": ["Y", "4a", 0.0196, 0.103, 0.4656]}, "method": {"name": "HSE06 supercell at one k-point, with the atoms held where r²SCAN left them after a search in PBEsol, and corrected for its size", "program": "VASP 6.6.1, with our DFT code for the band gap and the permittivities, and pydefect 0.10.1 for the correction", "known_error": "Only two deep acceptors' levels were checked, which were 0.06 and 0.13 eV deeper than measured; it binds localised holes less deeply than our study in r²SCAN, by up to 2 eV in the widest gaps."}, "notes": ["Charges from +1 to −1 were calculated, in a supercell of 72 atoms whose images lie 10.4 Å apart. There, at one mean-value k-point, away from Γ, VASP relaxed eleven defect structures with PBEsol, and then, with r²SCAN, the best at each charge that the defect held. A relaxation stops, often at its first step in the second functional, once it is predicted to gain under 4 meV more in the first or 8 meV in the second, and that gain is counted. One that runs out of steps may have up to 50 meV left. The size correction (after Kumagai and Oba) uses a static permittivity of 16.9 to 19.6 by axis. Of two sites it is on the one that is lowest at a charge of −1, by 0.15 eV in PBEsol. Its other charges were started only there, and on another site its levels may differ.", "This Mg has no valence electron left to give once the defect's charge is −1, so at +1 the further holes are on the host's atoms. Only the nearest neighbours are listed, so longer bonds may be left out.", "In such a compound of W, HSE06's gap may be too wide as well as too narrow, and the levels' depths err with it.", "The remaining notes are on the crystal's structure and ground state.", "A real form can lie above another if it is made at high pressure or temperature. DFT can also misrank two forms, as r²SCAN puts rutile above anatase, and hcp Co above bcc.", "In a wide-gap oxide of Ti, V, Nb, Ta, Mo or W, the gap in r²SCAN is typically 0 to 15% below the measured edge of absorption, by our tests."], "caution": "Some of these results are doubtful; see the notes after them.", "values": {"host_band_gap_eV": 4.99, "stable_charges": [1, -1], "transition_levels": [{"charges": "+1/-1", "above_valence_band_eV": 1.22, "below_conduction_band_eV": 3.77}]}, "structure": {"cell": {"a": 5.22, "b": 9.049, "c": 9.905}, "sites": [["Y", "4a", 0.0196, 0.103, 0.4656], ["Y", "4a", 0.0369, 0.2195, 0.8719], ["W", "4a", 0.0392, 0.495, 0.3471], ["O", "4a", 0.0827, 0.8439, 0.0307], ["O", "4a", 0.1749, 0.9528, 0.2965], ["O", "4a", 0.1831, 0.6374, 0.8194], ["O", "4a", 0.1932, 0.6392, 0.2365], ["O", "4a", 0.2307, 0.1129, 0.0679], ["O", "4a", 0.2525, 0.4102, 0.9936]], "relaxed_in": "r²SCAN", "starting_structure": "a measured one from the Crystallography Open Database"}, "ground_state": {"method": "r²SCAN", "program": "our DFT code", "energy_above_hull_meV_per_atom": 16, "magnetic_order": "none"}, "notes_on_the_results": {"notes": ["VASP then ran HSE06 on four of the defect's structures and on the perfect cell, with the atoms held. Those are the states that were stable in r²SCAN or might become so, and the hybrid hasn't tested any other charge. The valence-band top is the perfect cell's highest level, moved by r²SCAN's step from its k-point to the true top, and the gap of 5.0 eV is HSE06's by our DFT code. These values leave out spin–orbit coupling, which narrows the ground state's gap by 0.08 eV.", "As the Fermi level rises through the gap, the defect's charge goes from +1 to −1. (+1/−1) lies 1.22 eV above the valence-band top and 3.77 eV below the conduction-band bottom. It takes more than one electron at once (negative U), and there the charge 0 lies 0.16 eV higher.", "Counting from the valence-band top, the study from r²SCAN's energies, in the same gap, has (+1/0) unsettled at 0.86 eV; (0/−1) at 1.32 eV. That study's energy at a charge of 0 isn't plain r²SCAN's, whose self-interaction tends to spread a carrier. The trapped hole's energy is taken from its orbital, as calculated in the same structure without that carrier.", "At a charge of −1, it has 5 O at 2.05 to 2.18 Å, where Y had 7 O at 2.23 to 2.56 Å (of which 2 O are now 2.76 to 3.00 Å away). At a charge of +1, it has 5 O at 2.00 to 2.40 Å, where Y had 7 O at 2.23 to 2.56 Å (of which 2 O are now 2.60 to 2.88 Å away), and lies 0.5 Å off the site, and one O atom has moved 1.2 Å off its site, and two O have formed a bond of 1.50 Å.", "At a charge of +1, HSE06 leaves a force of 0.8 eV/Å, net of any in the perfect cell, on an atom, so that state might gain up to some tenths of an eV by relaxing. With self-interaction taken out, the study in r²SCAN traps a hole 1.32 eV from the valence-band top, at a charge of 0. Methods can differ by half an eV or more on such a carrier, even on one structure.", "The remaining notes are on the crystal's structure and ground state.", "The crystal lies 16 meV per atom above another structure of this formula, one from the Materials Project in space group P2/c."]}, "run_times": {"this_property": ["Our DFT code, r²SCAN single point (36 atoms, 24 k-points): 27 s on 4 vCPUs (AMD EPYC).", "Our DFT code, HSE06 single point with band energies (36 atoms, 12 k-points, bands at 3 k-points): 3.7 min on 16 vCPUs (AMD EPYC).", "Our DFT code, r²SCAN single point with band energies (36 atoms, 54 k-points, bands at 4 k-points): 15 s on 16 vCPUs (AMD EPYC).", "Our DFT code, r²SCAN DFPT Γ-point phonons, permittivity and Born charges with their ground state (36 atoms, 24 k-points, further k-points of its own for the field's response): 2.8 min on 16 vCPUs (AMD EPYC).", "pydefect, finite-size charge corrections, 23 runs: 2 to 3 s each on 4 vCPUs (AMD EPYC), summing to 52 s.", "Its runs, timed or not, include those on the perfect crystal, and the semilocal search for the defect's structures."]}}